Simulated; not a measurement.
{"fragment": "acac", "formula": "C5H7O2", "abbreviations": {"acac": "acetylacetonate, C5H7O2"}, "face": "η₂-CuAl(001)", "about": "Part of a network of reactions for the thermal atomic layer deposition of CuAl on itself. The slab was cut from the crystal at rev-vdW-DF2's lattice (a = 12.064, b = 4.085, c = 6.914 Å), and is 11.3 Å thick, with its lowest 70% of atoms held and Al and Cu outermost. That cell is monoclinic, with β = 124.9°. In rev-vdW-DF2 it had the lowest surface energy of 43 endings of 6 low-index faces that aren't polar, each in its smallest cell, at chemical potentials midway between those of the film's equilibria with its two neighbouring solids. In rev-vdW-DF2's tests of this slab with Cl, CO and an adatom, a finer k-mesh than the energies' moved an energy of adsorption by up to 0.02 eV (1.6%), a wider cell (where the site was the same) by 0.01 eV (1.1%), and more held layers by 0.05 eV (3.6%), where the percentages are of those energies' mean size. The film is taken to be this form of the crystal, though it may grow in another, or be amorphous.", "method": "Plane-wave PAW DFT. rev-vdW-DF2 made the structures and vibrations, from starts that learned potentials proposed, and r²SCAN+rVV10, optB88-vdW and RPBE are single points on those structures. optB88-vdW is close kin to rev-vdW-DF2, so their agreement shows little, and RPBE has no dispersion, so it binds large fragments too weakly. A star marks what is adsorbed. Each fragment is alone in its cell on a clean face, where a film that grows is crowded and rough. Energies are electronic, with no zero-point energy unless they say so. The slab is Al60Cu55, with its lowest 80 atoms held, in a cell of 1.23 nm² by 30 Å, with a dipole correction. Its k-mesh is 2×2 shifted for structures and 3×3 shifted for energies, which are extrapolated from a Gaussian smearing of 0.2 eV. Each energy had a search for lower electronic states. rev-vdW-DF2's also tested for a magnet, and the other methods have spin only where it found one. Free molecules and solids were relaxed in rev-vdW-DF2 too, in cells and meshes of their own, and each method has one cutoff for them and the slab. Atoms count as bonded within 1.22 times the sum of their covalent radii plus 0.1 Å, and hollows of different stacking aren't told apart. Wavenumbers are with the slab held still, so by the reduced mass the stretch of a bond to one of its atoms is too low, by up to about half where that atom is much the lighter.", "search": "The learned potential PET-MAD relaxed 112 starts, which were made by docking it at random sites. It then tried 96 changes to the lowest. Another learned potential relaxed 144 more starts. DFT relaxed 5 of the proposed structures.", "known_errors": ["Against 9 binding energies of H, O and small molecules on Ru, Rh and Ir, derived from measurements, the mean absolute error was 0.33 eV (29% of the mean size) in rev-vdW-DF2, 0.49 (43%) in r²SCAN+rVV10, 0.33 (29%) in optB88-vdW and 0.29 (25%) in RPBE. In rev-vdW-DF2, all of them were too strong. RPBE's error is mostly that of NH₃ and two alkanes, which it binds too weakly or not at all. In rev-vdW-DF2, 7 differences between them of over 0.2 eV (0.61 on average) were 25% off, and 100% had the right sign. So rev-vdW-DF2 missed our pass mark (0.2 eV and 25%, with differences under 50% off and 85% right in sign). Trends between faces are barely tested. No measured case had a halogen, a precursor or a large ligand, or was on Mo or a compound.", "A random 75 early fragments were searched again, about three times as hard and from another seed. In rev-vdW-DF2 that found a state over 0.1 eV lower (3% of a mean formation energy) in 6 of them, by at most 0.8 eV. The larger ones among them had had about 50 to 65 starts on PET-MAD, where later ones have 112."], "formation_energy_eV": {"reaction": "5 CH4(g) + 2 H2O(g) → acac* + 8.5 H2(g)", "rev-vdW-DF2": 2.93, "r²SCAN+rVV10": 3.45, "optB88-vdW": 2.6, "RPBE": 4.68, "range": "2.08 eV, 61% of their mean size (0.85 eV without RPBE)", "signs": "agree"}, "in_rev-vdW-DF2": {"bonded": "O to 1 Al (×2)", "bonds_to_the_slab_Å": {"O6–Al(s)": [1.81], "O14–Al(s)": [1.8]}, "own_bonds_Å": {"C1–C5": 1.5, "C5–O6": 1.29, "C5–C7": 1.4, "C7–C9": 1.41, "C9–C10": 1.5, "C9–O14": 1.28}, "bader_charge_e": -1.06, "bader_charges_e": {"C1": 0.01, "C5": 0.75, "O6": -1.35, "C7": -0.04, "C9": 0.76, "C10": 0.01, "O14": -1.36}, "work_function_eV": {"clean": 4.09, "with_it": 3.37}, "largest_move_of_a_slab_atom_Å": 0.35, "poses_and_their_eV_above_it_on_the_structures_mesh": [["O to 1 Al (×2)", 0.0], ["O to 1 Al (×2)", 0.02], ["O to 1 Al (×2); C to 1 Al", 0.03], ["O to 1 Al (×2); C to 1 Al; C to 1 Al and 1 Cu", 0.24]], "structure_Å": "C1 0.00 0.00 3.88; H2 1.03 -0.36 4.06; H3 -0.52 0.12 4.84; H4 -0.51 -0.78 3.28; C5 0.04 1.26 3.08; O6 0.72 1.21 1.98; C7 -0.66 2.40 3.50; H8 -1.25 2.31 4.41; C9 -0.67 3.64 2.85; C10 -1.52 4.77 3.35; H11 -0.89 5.64 3.57; H12 -2.20 5.09 2.54; H13 -2.11 4.50 4.23; O14 0.07 3.88 1.83; Al(s) 0.51 0.83 0.23; Al(s) 0.29 4.47 0.13"}, "run_times": ["a search for a fragment's poses with the learned potential PET-MAD (129 atoms): 1,356 s on 16 vCPUs (AMD EPYC).", "relaxations with a learned potential, and not DFT (129 atoms): 29 s on one shared H100.", "rev-vdW-DF2 relaxation of a slab, 6 runs (115 to 129 atoms): 109 to 2,626 s each on 16 vCPUs (AMD EPYC, Intel Xeon).", "rev-vdW-DF2 single point on a slab, with a search for lower electronic states, 4 runs (115 to 129 atoms): 36 to 890 s each on 16 vCPUs (AMD EPYC, Intel Xeon).", "r²SCAN+rVV10 single point on a slab, with a search for lower electronic states, 2 runs (115 to 129 atoms): 228 to 283 s each on 16 vCPUs (AMD EPYC).", "optB88-vdW single point on a slab, with a search for lower electronic states, 2 runs (115 to 129 atoms): 135 to 211 s each on 16 vCPUs (Intel Xeon).", "RPBE single point on a slab, with a search for lower electronic states, 2 runs (115 to 129 atoms): 85 to 86 s each on 16 vCPUs (AMD EPYC, Intel Xeon).", "rev-vdW-DF2 force constants of an adsorbate by finite differences in the DFT code, 3 runs (129 atoms): 565 to 1,518 s each on 16 vCPUs (AMD EPYC, Intel Xeon)."]}